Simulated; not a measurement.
{"series": "Scattering at one chosen face of each conductor, with about one further layer's atoms, heaped two layers high about one point", "what_changes": "the conductor, and with it the face", "about": "These values are gathered from the members' own records, and the series may have further members that aren't given here. A pair of members is compared in the methods that have both. The methods disagree on it if two put it in opposite orders, each by more than any stated margin, and it's otherwise too close to tell if one is within that margin. Signs are counted likewise. A percentage is null where the mean size is within the margin. Agreement between methods doesn't show that they're right.", "quantities": [{"quantity": "drift_lost", "methods_and_checks": ["Plane-wave PAW DFT in the DFT code gave the probabilities with which the face reflects each Bloch state at the Fermi level of a half-infinite crystal into each other one. Boltzmann's equation then gave what that costs a current along the face, with the crystal's own band velocities and one mean free path for all states. Nothing is fitted. Structures were relaxed in r²SCAN (with rVV10 under a sheet), in cells about 1 nm wide, but for steps and ordered layers. A learned potential first relaxed any defects and roughness, and annealed or melted any cover that was laid at random, which may have ordered. All methods share those structures. Faces and their endings were chosen by their geometry, and not by their energies. drift_lost is 0 for a face that keeps every electron's velocity along it, and 1 for a diffuse one, and it passes 1 where electrons are turned back. One minus it is the specularity that gives a thick film the same resistivity under Fuchs' boundary condition on this crystal's own Fermi surface. That isn't the one that the free-electron formula would fit, nor the share that keeps its wavevector. The added resistivity times the thickness is for one such face on a film that is much thicker than the mean free path, and doesn't depend on that path. Both are means over the current's directions in the face, unless one is named. A point defect's cross-section is the rise in drift_lost over the flat bare face's, times the area for each defect. The atoms are frozen. Left out are roughness on scales beyond the cell, any conduction by surface states or by a covering layer itself, collisions while an electron lingers at the face, and a thin film's own quantised bands. This method missed its lab check. The main method differed from 14 measured rises in resistivity of thin single-crystal films, of 6 elemental metals, by a factor of 1.8 on average (all too low), with a guessed roughness or cover and the other face diffuse. In the one magnet it was over fourfold too low. It differed from 12 measured effects of covering or roughening a face by a factor of 2.0 on average, and on differences between one metal's covers did hardly better than predicting none. Nearly all of those measurements are from one laboratory. No compound has a firm check. Earlier calculations of scattering at faces missed too. For adsorbates in eight small cells, a cutoff of 570 eV, a thicker slab and a denser self-consistent mesh each moved drift_lost by at most 1.5%, four times the summed k-points by at most 3% (but one bare face's by 7%), and a deeper and finer relaxation by at most 6%. Cells 1.5 times as wide moved it by at most 3% for four rough faces and by +13% for an oxidised one, and raised four lone adsorbates' cross-sections by 0 to 23%. A smearing of 0.2 eV can itself change a face's reflections. Quantum wave packets, in tight-binding models fitted to DFT, were run on wide unrelaxed films 4 to 10 nm thick, with a lifetime of 15 fs. Their rise over the bulk's resistivity was the following multiple of this model's for the same finite film: 1.07 to 1.4 for rough Cu(111) and Cu(100), 1.4 to 1.6 for rough Rh(111), 1.6 to 2.4 for rough Mo(100), 0.8 to 0.9 for flat Cu(111), 1.2 to 1.3 for flat Rh(111), and 1.6 to 1.9 for flat Mo(100). On flat Cu(100) they gave a rise of 2 to 4%, where this model gives under 0.5%."], "members": [{"member": "Cu(111)", "note": "It has one in each 89 Å². A whole layer of the conductor is 2.06 Å thick.", "r²SCAN": 0.82, "PBEsol": 0.821, "LAK": 0.82}, {"member": "Al(111)", "note": "It has one in each 111 Å². A whole layer of the conductor is 2.31 Å thick.", "r²SCAN": 1.002, "PBEsol": 0.998, "LAK": 1.004}, {"member": "CoAl(110)"}, {"member": "Ir(111)", "note": "It has one in each 102 Å². A whole layer of the conductor is 2.22 Å thick.", "r²SCAN": 0.904, "PBEsol": 0.904, "LAK": 0.912, "PBEsol+SOC": 0.881}, {"member": "IrAl(110)", "note": "It has one in each 101 Å². A whole layer of the conductor is 2.12 Å thick. Its own record has a doubt."}, {"member": "Mo(110)", "note": "It has one in each 112 Å². A whole layer of the conductor is 2.23 Å thick.", "r²SCAN": 0.768, "PBEsol": 0.774, "LAK": 0.777}, {"member": "NiAl(110)", "note": "It has one in each 93 Å². A whole layer of the conductor is 2.02 Å thick.", "r²SCAN": 0.89, "PBEsol": 0.871, "LAK": 0.896}, {"member": "Rh(111)", "note": "It has one in each 100 Å². A whole layer of the conductor is 2.19 Å thick.", "r²SCAN": 0.939, "PBEsol": 0.939, "LAK": 0.957}, {"member": "RhAl(110)", "note": "It has one in each 100 Å². A whole layer of the conductor is 2.11 Å thick. Its own record has a doubt."}, {"member": "Ru(0001)", "note": "It has one in each 101 Å². A whole layer of the conductor is 2.13 Å thick.", "r²SCAN": 0.842, "PBEsol": 0.847, "LAK": 0.836}, {"member": "RuAl(110)", "note": "It has one in each 101 Å². A whole layer of the conductor is 2.11 Å thick.", "r²SCAN": 0.807, "PBEsol": 0.814, "LAK": 0.815}, {"member": "W(110)", "note": "It has one in each 114 Å². A whole layer of the conductor is 2.24 Å thick.", "r²SCAN": 0.672, "PBEsol": 0.694, "LAK": 0.654, "PBEsol+SOC": 0.719}]}, {"quantity": "one face's added resistivity times the film's thickness, in µΩ cm nm", "methods_and_checks": ["Plane-wave PAW DFT in the DFT code gave the probabilities with which the face reflects each Bloch state at the Fermi level of a half-infinite crystal into each other one. Boltzmann's equation then gave what that costs a current along the face, with the crystal's own band velocities and one mean free path for all states. Nothing is fitted. Structures were relaxed in r²SCAN (with rVV10 under a sheet), in cells about 1 nm wide, but for steps and ordered layers. A learned potential first relaxed any defects and roughness, and annealed or melted any cover that was laid at random, which may have ordered. All methods share those structures. Faces and their endings were chosen by their geometry, and not by their energies. drift_lost is 0 for a face that keeps every electron's velocity along it, and 1 for a diffuse one, and it passes 1 where electrons are turned back. One minus it is the specularity that gives a thick film the same resistivity under Fuchs' boundary condition on this crystal's own Fermi surface. That isn't the one that the free-electron formula would fit, nor the share that keeps its wavevector. The added resistivity times the thickness is for one such face on a film that is much thicker than the mean free path, and doesn't depend on that path. Both are means over the current's directions in the face, unless one is named. A point defect's cross-section is the rise in drift_lost over the flat bare face's, times the area for each defect. The atoms are frozen. Left out are roughness on scales beyond the cell, any conduction by surface states or by a covering layer itself, collisions while an electron lingers at the face, and a thin film's own quantised bands. This method missed its lab check. The main method differed from 14 measured rises in resistivity of thin single-crystal films, of 6 elemental metals, by a factor of 1.8 on average (all too low), with a guessed roughness or cover and the other face diffuse. In the one magnet it was over fourfold too low. It differed from 12 measured effects of covering or roughening a face by a factor of 2.0 on average, and on differences between one metal's covers did hardly better than predicting none. Nearly all of those measurements are from one laboratory. No compound has a firm check. Earlier calculations of scattering at faces missed too. For adsorbates in eight small cells, a cutoff of 570 eV, a thicker slab and a denser self-consistent mesh each moved drift_lost by at most 1.5%, four times the summed k-points by at most 3% (but one bare face's by 7%), and a deeper and finer relaxation by at most 6%. Cells 1.5 times as wide moved it by at most 3% for four rough faces and by +13% for an oxidised one, and raised four lone adsorbates' cross-sections by 0 to 23%. A smearing of 0.2 eV can itself change a face's reflections. Quantum wave packets, in tight-binding models fitted to DFT, were run on wide unrelaxed films 4 to 10 nm thick, with a lifetime of 15 fs. Their rise over the bulk's resistivity was the following multiple of this model's for the same finite film: 1.07 to 1.4 for rough Cu(111) and Cu(100), 1.4 to 1.6 for rough Rh(111), 1.6 to 2.4 for rough Mo(100), 0.8 to 0.9 for flat Cu(111), 1.2 to 1.3 for flat Rh(111), and 1.6 to 1.9 for flat Mo(100). On flat Cu(100) they gave a rise of 2 to 4%, where this model gives under 0.5%."], "members": [{"member": "Cu(111)", "note": "It has one in each 89 Å². A whole layer of the conductor is 2.06 Å thick.", "r²SCAN": 9.56, "PBEsol": 9.48, "LAK": 9.63}, {"member": "Al(111)", "note": "It has one in each 111 Å². A whole layer of the conductor is 2.31 Å thick.", "r²SCAN": 9.49, "PBEsol": 8.91, "LAK": 9.71}, {"member": "CoAl(110)"}, {"member": "Ir(111)", "note": "It has one in each 102 Å². A whole layer of the conductor is 2.22 Å thick.", "r²SCAN": 5.3, "PBEsol": 5.31, "LAK": 5.4, "PBEsol+SOC": 5.49}, {"member": "IrAl(110)", "note": "It has one in each 101 Å². A whole layer of the conductor is 2.12 Å thick. Its own record has a doubt."}, {"member": "Mo(110)", "note": "It has one in each 112 Å². A whole layer of the conductor is 2.23 Å thick.", "r²SCAN": 8.09, "PBEsol": 7.94, "LAK": 8.46}, {"member": "NiAl(110)", "note": "It has one in each 93 Å². A whole layer of the conductor is 2.02 Å thick.", "r²SCAN": 12.32, "PBEsol": 11.98, "LAK": 12.46}, {"member": "Rh(111)", "note": "It has one in each 100 Å². A whole layer of the conductor is 2.19 Å thick.", "r²SCAN": 4.87, "PBEsol": 4.9, "LAK": 4.96}, {"member": "RhAl(110)", "note": "It has one in each 100 Å². A whole layer of the conductor is 2.11 Å thick. Its own record has a doubt."}, {"member": "Ru(0001)", "note": "It has one in each 101 Å². A whole layer of the conductor is 2.13 Å thick.", "r²SCAN": 6.03, "PBEsol": 6.09, "LAK": 6.0}, {"member": "RuAl(110)", "note": "It has one in each 101 Å². A whole layer of the conductor is 2.11 Å thick.", "r²SCAN": 8.8, "PBEsol": 8.84, "LAK": 8.93}, {"member": "W(110)", "note": "It has one in each 114 Å². A whole layer of the conductor is 2.24 Å thick.", "r²SCAN": 9.76, "PBEsol": 9.31, "LAK": 10.67, "PBEsol+SOC": 11.33}]}]}